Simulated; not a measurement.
{"title": "The residual resistivity of CoAl (CsCl type) with a long-range order of 0.51", "composition, at.%": {"Co": 50.0, "Al": 50.0}, "the perfect crystal": "CoAl (CsCl type), Pm-3m (221)", "series": ["The residual resistivity of CoAl (CsCl type) as it loses its order", "The residual resistivity of aluminides with a long-range order of about 0.5"], "method": "The Kubo–Greenwood formula, summed by our own script on the levels and velocities of plane-wave PAW DFT in VASP 6.6.1, in PBEsol, r²SCAN and LDA, all on structures that PBEsol relaxed at 400 eV on 2×2×2 k-points. Each method has one self-consistent run on each cell, on 8 other inequivalent k-points, at 400 eV, with a Gaussian smearing of 0.1 eV and the PBE PAW datasets Al and Co. The moments are collinear and began parallel, but were free to turn over, and no other magnetic order was tried. Each spin's resistivity is fitted alone, and the two are combined in parallel, as if no spin flipped. PBEsol comes first, since r²SCAN tends to overestimate metals' moments. Since weak moments are easily lost, each run's charge first settled without spin, and moments of 0.8 μB on each Co then had 20 steps of plain mixing, before Pulay's. The atoms' relaxation lacked that care, and may have had smaller moments or none. The perfect crystal was run without spin, though r²SCAN gives it moments in some of our other runs. A periodic cell conducts perfectly by itself, so each one's conductivity, as a mean over directions, was summed with an added scattering rate η of 0.1 to 0.5 eV (a Lorentzian's half width), and fitted to 1/(ρ + aη) + cη. The result is the cells' mean ρ, and the extrapolation is our own. The atoms are at rest, so it leaves out phonons, as well as grain boundaries, surfaces, spin–orbit coupling and localisation beyond the cell.", "structures found by": "Three supercells of different shapes each had 106 Co and 106 Al sites. In each, 26 random atoms of each element swapped places. The long-range order is 1 less the shares of each element's sites that hold the other, so that 0 is random. Each cell was shaken and relaxed on the learned potential PET-MAD, and PBEsol then relaxed its atoms and its cell. The disorder is frozen in, and wasn't annealed. We didn't calculate whether the crystal would hold so much, or would hold it in this form, so a real film may instead have other defects, clusters or a second phase.", "our tests": "We compared about 680 of our results with about 3 defects for each 100 sites, in PBEsol, with the dilute limit by another method and program, which they needn't match exactly. In hosts with ample carriers, about 530 defects with no spin gave a median of 0.99 times that limit, with four fifths between 0.78 and 1.22 times, and all between 0.3 and 2.5. Another 70 weak scatterers, whose limit is under 5 µΩ·cm, gave 0.8 to 2.3 times, and 34 that were run with spin 0.2 to 1.9. In semimetals and other hosts with few carriers, 46 gave 0.1 to 3.3 times. That leaves out the cases that we call unresolved and ten whose guests lay in another place, and no larger amount was compared. The functionals share these errors, so their spread is no bound on them.", "lab check": "This method narrowly passed its lab check on crystals. r²SCAN (or PBEsol, for three with moments) was off by a factor of 1.32 on average, where our limit for passing is 1.35, against the measured residual resistivities of 21 crystals with 2 to 26% of vacancies or solutes. It gave 0.6 to 1.3 times the measured value, but 3.5 times for one nitride whose perfect crystal is unstable. It put in the right order all ten pairs that differ only in amount, and whose measured values differ by over 20%. None had interstitials or exchanged atoms, and none was of NiAl, TiN, Ru, Mo, Rh or Ir.", "doubts": ["Some of these results are doubtful; see the notes after them."], "results": {"PBEsol": {"the residual resistivity, in µΩ·cm": 145, "the same from each cell alone, µΩ·cm": [139, 152, 143], "the same from η of 0.2 to 0.6 eV, µΩ·cm": 144, "the same for each spin alone, along the starting moments and against them, as a mean over the cells with spin, µΩ·cm": [200, 540], "the same for the perfect crystal, which should give zero, µΩ·cm": 3.5, "states at the Fermi level, per eV and atom": 0.77, "the perfect crystal's states there": 0.36, "energy over the perfect crystal, eV per atom": 0.315, "mean and largest size of an atom's moment, μB": [0.3, 1.67], "each cell's net moment and the sum of its atoms' moments' sizes, μB": [[63.6, 65.3], [65.4, 67.2], [58.4, 60.1]]}, "r²SCAN": {"the residual resistivity, in µΩ·cm": 94.4, "the same from each cell alone, µΩ·cm": [106, 91.4, 86.0], "the same from η of 0.2 to 0.6 eV, µΩ·cm": 95.5, "the same for each spin alone, along the starting moments and against them, as a mean over the cells with spin, µΩ·cm": [100, 980], "the same for the perfect crystal, which should give zero, µΩ·cm": 3.5, "states at the Fermi level, per eV and atom": 0.44, "energy over the perfect crystal, eV per atom": 0.287, "mean and largest size of an atom's moment, μB": [0.55, 2.1], "each cell's net moment and the sum of its atoms' moments' sizes, μB": [[113.5, 119.7], [114.5, 118.4], [109.8, 114.0]]}, "LDA": {"the residual resistivity, in µΩ·cm": 152, "the same from each cell alone, µΩ·cm": [151, 157, 148], "the same from η of 0.2 to 0.6 eV, µΩ·cm": 151, "the same for each spin alone, along the starting moments and against them, as a mean over the cells with spin, µΩ·cm": [230, 450], "the same for the perfect crystal, which should give zero, µΩ·cm": 3.2, "states at the Fermi level, per eV and atom": 0.86, "the perfect crystal's states there": 0.37, "energy over the perfect crystal, eV per atom": 0.335, "mean and largest size of an atom's moment, μB": [0.23, 1.5], "each cell's net moment and the sum of its atoms' moments' sizes, μB": [[48.8, 49.9], [49.0, 49.9], [42.9, 43.5]]}}, "the methods' range, as % of their mean": 44, "the relaxed cells, in PBEsol": {"density, g/cm³": 6.02, "the perfect crystal's density, g/cm³": 6.36, "swelling over the perfect crystal with as many sites, % by volume (unsure by 0.5 points or more)": 5.6, "the largest principal strain of any cell against the perfect crystal, at equal volumes, % (unsure by up to 2 points)": 4.5, "rms move of the atoms from their sites, Å": 0.27, "shortest and typical distance from an atom of the first element to the nearest of the second, Å": {"Al–Al": [2.45, 2.57], "Al–Co": [2.27, 2.38], "Co–Co": [2.26, 2.47]}}, "the first cell": {"vectors, Å": [[-0.033, -12.018, 5.726], [2.801, -6.005, -11.463], [13.823, 3.02, 2.812]], "atoms, Å": [["Al", 3.92, -10.69, -7.32], ["Al", 4.18, -16.47, -4.31], ["Al", 4.07, -13.68, -4.63], ["Al", 4.03, -13.69, -1.24], ["Al", 4.06, -10.74, -4.55], ["Al", 3.99, -10.43, -1.82], ["Al", 4.15, -10.99, 1.52], ["Al", 4.1, -10.56, 4.21], ["Al", 4.2, -7.06, -7.22], ["Al", 2.55, -8.93, -5.93], ["Al", 4.08, -7.1, -4.17], ["Al", 4.14, -7.68, -1.6], ["Al", 2.58, -9.25, 0.16], ["Al", 3.89, -7.52, 1.45], ["Al", 3.91, -7.81, 4.06], ["Al", 3.81, -4.4, 1.43], ["Al", 6.67, -10.41, -7.24], ["Al", 4.04, -1.47, 1.83], ["Al", 6.89, -16.39, -4.27], ["Al", 6.81, -13.76, -4.56], ["Al", 6.67, -13.74, -1.17], ["Al", 6.81, -10.62, -4.42], ["Al", 5.38, -12.29, -2.9], ["Al", 6.86, -10.28, -1.8], ["Al", 6.94, -11.05, 1.46], ["Al", 6.8, -10.62, 4.19], ["Al", 5.52, -8.64, -5.7], ["Al", 6.94, -7.27, -3.83], ["Al", 5.48, -9.25, 0.07], ["Al", 6.8, -7.47, 1.26], ["Al", 6.9, -7.66, 4.1], ["Al", 9.7, -13.67, -4.34], ["Al", 6.79, -4.51, -4.1], ["Al", 7.06, -4.1, -1.51], ["Al", 5.41, -5.87, -0.24], ["Al", 7.27, -4.37, 1.6], ["Al", 5.42, -5.87, 2.75], ["Al", 7.18, -4.58, 4.12], ["Al", 5.51, -2.96, 0.19], ["Al", 6.95, -1.42, 1.92], ["Al", 5.51, -0.18, 0.02], ["Al", 9.68, -4.47, -9.91], ["Al", 9.9, -13.59, -1.49], ["Al", 8.23, -12.15, -5.98], ["Al", 9.67, -10.73, -4.35], ["Al", 8.15, -12.31, -2.8], ["Al", 9.8, -10.72, -1.57], ["Al", 9.58, -10.72, 4.02], ["Al", 8.37, -8.84, -5.81], ["Al", 9.79, -7.17, -4.34], ["Al", 9.67, -7.55, -1.64], ["Al", 8.42, -9.24, -0.07], ["Al", 9.94, -7.57, 1.33], ["Al", 8.36, -9.03, 2.64], ["Al", 8.4, -9.15, 5.73], ["Al", 9.75, -4.36, -7.22], ["Al", 8.05, -5.99, -6.05], ["Al", 9.79, -4.43, -4.04], ["Al", 8.43, -5.93, -0.13], ["Al", 8.33, -2.94, -5.53], ["Al", 9.6, -13.15, 1.48], ["Al", 9.57, -1.63, -1.36], ["Al", 9.67, -1.24, 1.59], ["Al", 12.48, -7.13, -7.12], ["Al", 12.57, -10.92, -4.63], ["Al", 12.47, -10.94, -1.63], ["Al", 12.2, -10.66, 1.45], ["Al", 12.75, -10.43, 4.06], ["Al", 11.33, -8.98, -5.9], ["Al", 12.69, -7.34, -4.2], ["Al", 11.22, -9.13, -3.01], ["Al", 12.5, -7.35, -1.53], ["Al", 12.48, -7.44, 1.26], ["Al", 12.56, -7.58, 4.0], ["Al", 11.06, -8.98, 5.58], ["Al", 12.47, -4.22, -7.14], ["Al", 12.44, -4.21, -4.16], ["Al", 12.36, -4.29, -1.37], ["Al", 12.35, -4.67, 1.3], ["Al", 15.26, -10.67, -4.57], ["Al", 12.45, -1.41, -4.3], ["Al", 12.56, -1.53, -1.34], ["Al", 12.54, -1.32, 1.6], ["Al", 10.89, -3.24, 3.03], ["Al", 12.47, -1.35, 4.47], ["Al", 11.14, 0.13, -0.05], ["Al", 12.52, 1.6, 1.6], ["Al", 15.3, -4.21, -7.16], ["Al", 15.18, -13.44, -1.51], ["Al", 15.24, -10.72, -1.7], ["Al", 15.28, -10.66, 1.49], ["Al", 15.09, -7.7, -1.82], ["Al", 13.73, -9.3, -0.15], ["Al", 1.35, -10.49, -1.79], ["Al", 1.32, -11.01, 1.47], ["Al", 1.36, -10.68, 4.25], ["Al", 14.05, -5.71, -5.49], ["Al", 15.3, -3.95, -4.24], ["Al", 15.18, -4.15, -1.4], ["Al", 1.46, -7.64, -1.6], ["Al", 15.31, -1.33, -4.32], ["Al", 1.43, -4.41, -4.09], ["Al", 1.53, -4.2, -1.33], ["Al", 13.94, -3.24, 2.94], ["Al", 1.27, -4.34, 1.54], ["Al", 4.16, -7.3, -9.92], ["Co", 13.73, -3.15, 5.53], ["Co", 2.81, -17.94, -5.7], ["Co", 2.76, -15.18, -5.95], ["Co", 2.8, -14.99, -2.91], ["Co", 2.72, -12.25, -5.95], ["Co", 2.71, -12.17, -3.08], ["Co", 2.74, -11.84, -0.31], ["Co", 2.79, -12.26, 3.03], ["Co", 2.72, -8.65, -8.39], ["Co", 2.72, -9.05, -3.38], ["Co", 2.69, -9.35, 2.66], ["Co", 2.83, -5.74, -8.59], ["Co", 4.32, -4.34, -7.12], ["Co", 2.89, -5.66, -5.63], ["Co", 4.16, -4.47, -3.93], ["Co", 2.78, -5.88, -2.59], ["Co", 4.1, -4.19, -1.35], ["Co", 2.7, -6.03, -0.04], ["Co", 2.64, -5.98, 2.79], ["Co", 2.84, -3.1, -5.51], ["Co", 4.14, -13.39, 1.29], ["Co", 2.87, -2.75, -2.95], ["Co", 4.11, -1.65, -1.28], ["Co", 2.68, -2.76, 0.23], ["Co", 2.87, 0.0, 0.09], ["Co", 5.47, -15.17, -5.9], ["Co", 5.46, -14.87, -2.94], ["Co", 5.58, -12.16, -5.96], ["Co", 5.46, -11.75, -0.41], ["Co", 5.47, -12.29, 3.07], ["Co", 5.34, -8.95, -8.43], ["Co", 6.94, -7.64, -7.24], ["Co", 5.41, -9.0, -3.29], ["Co", 6.94, -7.74, -1.21], ["Co", 5.56, -9.17, 2.59], ["Co", 5.56, -9.05, 5.57], ["Co", 5.68, -5.72, -8.48], ["Co", 6.86, -4.2, -7.03], ["Co", 5.6, -5.92, -5.66], ["Co", 5.5, -5.88, -2.59], ["Co", 5.35, -3.15, -5.43], ["Co", 6.73, -13.45, 1.29], ["Co", 5.46, -2.74, -2.89], ["Co", 6.9, -1.65, -1.24], ["Co", 5.52, -3.3, 2.85], ["Co", 9.77, -7.41, -6.99], ["Co", 8.21, -14.86, -2.88], ["Co", 8.21, -11.99, -0.39], ["Co", 9.55, -10.64, 1.42], ["Co", 8.1, -12.28, 3.09], ["Co", 8.45, -9.01, -3.25], ["Co", 9.56, -7.57, 4.25], ["Co", 12.51, -13.59, -4.5], ["Co", 8.25, -5.79, -8.53], ["Co", 8.35, -5.79, -2.64], ["Co", 9.74, -4.21, -1.25], ["Co", 9.72, -4.53, 1.4], ["Co", 8.34, -6.31, 2.61], ["Co", 9.63, -4.91, 4.25], ["Co", 8.3, -2.86, -3.08], ["Co", 8.35, -2.81, 0.27], ["Co", 8.52, -2.83, 3.04], ["Co", 8.21, 0.1, 0.07], ["Co", 9.87, 1.54, 1.38], ["Co", 11.16, -15.0, -3.0], ["Co", 12.46, -13.5, -1.51], ["Co", 10.84, -12.17, -5.81], ["Co", 11.09, -12.17, -3.09], ["Co", 11.06, -12.08, -0.07], ["Co", 11.12, -12.09, 3.08], ["Co", 11.1, -9.1, -0.25], ["Co", 11.06, -9.09, 2.88], ["Co", 12.38, -7.62, 7.04], ["Co", 11.17, -5.76, -8.52], ["Co", 11.2, -5.71, -5.65], ["Co", 11.12, -5.89, -2.81], ["Co", 11.0, -6.08, -0.18], ["Co", 11.05, -6.1, 2.81], ["Co", 12.45, -4.7, 4.22], ["Co", 11.2, -6.29, 5.48], ["Co", 10.99, -2.9, -5.62], ["Co", 11.06, -2.79, -2.79], ["Co", 11.07, -2.75, 0.27], ["Co", 11.12, 0.21, 3.04], ["Co", 13.8, -14.9, -2.91], ["Co", 13.88, -12.19, -3.09], ["Co", 13.82, -11.98, -0.01], ["Co", 13.87, -12.07, 2.88], ["Co", 1.51, -13.46, 1.34], ["Co", 13.79, -9.07, -5.91], ["Co", 15.14, -7.61, -4.42], ["Co", 13.71, -9.32, -3.06], ["Co", 13.87, -9.01, 2.44], ["Co", 13.77, -9.15, 5.79], ["Co", 13.94, -5.63, -2.87], ["Co", 13.85, -5.88, -0.2], ["Co", 13.94, -6.06, 2.7], ["Co", 1.36, -7.67, 1.55], ["Co", 13.86, -6.26, 5.53], ["Co", 1.32, -7.69, 4.0], ["Co", 13.83, -2.8, -5.73], ["Co", 13.86, -2.78, -2.83], ["Co", 13.84, -2.88, 0.27], ["Co", 13.84, 0.17, 0.04], ["Co", 1.47, -1.5, -1.3], ["Co", 13.83, 0.18, 2.99]]}, "notes_on_the_results": {"doubts": ["Its moments began parallel, and its electrons' spins never flip. Unaligned moments or spin–orbit coupling could raise the value, perhaps severalfold, as in r²SCAN one spin conducts 9 times as well as the other. r²SCAN tends to overestimate metals' moments.", "The methods differ by over 30%.", "A cell changed its shape by 4%, which a film's surroundings might not allow."]}, "run_times": ["relaxations with the learned potential PET-MAD, and not DFT, 4 runs (212 atoms): 36 to 101 s each on 4 vCPUs (AMD EPYC).", "PBEsol test for moments, in VASP, 4 runs (212 atoms): 1,683 to 4,500 s each on 32 vCPUs (AMD EPYC).", "PBEsol relaxation, in VASP, 9 runs (212 atoms): 513 to 15,645 s each on 32 vCPUs (AMD EPYC, Intel Xeon).", "r²SCAN single point with optical matrix elements, in VASP, 6 runs (212 atoms): 1,456 to 22,746 s each on 32 vCPUs (AMD EPYC).", "PBEsol single point with optical matrix elements, in VASP, 6 runs (212 atoms): 1,378 to 11,947 s each on 32 vCPUs (AMD EPYC, Intel Xeon).", "LDA single point with optical matrix elements, in VASP, 6 runs (212 atoms): 1,866 to 22,187 s each on 32 vCPUs (AMD EPYC, Intel Xeon)."]}